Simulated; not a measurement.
{"formula": "CuNiF5", "space_group": "P-1", "property": "Bader charges", "method": {"name": "r²SCAN+U (U = 3 eV on Cu and 2.4 eV on Ni), with Bader's analysis of the density", "program": "our DFT code", "known_error": "In our tests on over 100 crystals, our DFT code's and VASP's mean charges of an element differed by 0.01 e in the median, and by about 0.3 e at most, in perchlorates, where our DFT code's match a calculation with all the electrons."}, "notes": ["A Bader charge is not an oxidation state: in a salt it's usually smaller, and in an alloy it also counts how the atoms share the space.", "Our own script averages the atoms' charges, and gives any maximum of the density on a bond between two like atoms of a non-metal or metalloid to those atoms.", "Electrons between the atoms, as in an electride, count as an atom's unless the density has a maximum there.", "The remaining notes are on the crystal's structure and ground state.", "r²SCAN+U can choose the wrong magnetic order, or give one to a crystal that really has none."], "caution": "The crystal's structure or ground state is in some doubt; see the notes after the results.", "structure": {"cell": {"a": 3.711, "b": 4.749, "c": 5.114, "alpha": 92.05, "beta": 104.17, "gamma": 108.8}, "sites": [["Cu", "1a", 0, 0, 0], ["Ni", "1g", 0, 0.5, 0.5], ["F", "1h", 0.5, 0.5, 0.5], ["F", "2i", 0.0889, 0.8351, 0.324], ["F", "2i", 0.224, 0.754, 0.8481]], "relaxed_in": "r²SCAN+U (U = 3 eV on Cu and 2.4 eV on Ni)", "starting_structure": "a calculated one, made by putting other elements into a structure from the Materials Project or the Crystallography Open Database and relaxing it with the learned potential PET-OMat"}, "values": {"mean_charges_e": {"Cu": 1.49, "Ni": 1.75, "F": -0.65}, "mean_basin_volumes_Å3": {"Cu": 10.2, "Ni": 7.1, "F": 13.0}}, "ground_state": {"method": "r²SCAN+U", "program": "our DFT code", "energy_above_hull_meV_per_atom": 76, "magnetic_order": "ferromagnetic"}, "notes_on_the_results": {"notes": ["The remaining notes are on the crystal's structure and ground state.", "The crystal comes out as a metal with its U, which suits insulators: a U favours moments, and an order of charges or orbitals that would open a gap can be missed."]}, "run_times": {"this_property": ["Our DFT code, r²SCAN+U single point with Bader charges (7 atoms, 1,120 k-points, spin-polarised): 86 s on 16 vCPUs (AMD EPYC)."]}}